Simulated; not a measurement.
{"formula": "Ti2VGe", "space_group": "P4/mmm", "property": "magnetocrystalline anisotropy and orbital moments", "method": {"name": "r²SCAN with spin–orbit coupling, in the projected form, by second variation, summed by tetrahedra", "program": "dft", "known_error": "On 20 ferromagnetic metals in our tests, given their measured structures and orders, it had the measured easy direction for 16 and the anisotropy constant within a factor of two for 10, but another order can reverse its sign. r²SCAN has no unique form for spins that can tilt. On 60 random magnets with small cells, in the DFT code but with smearing, older PAW data and coarser k-meshes, the spin–orbit part in its multicollinear form, which we trust less, differed from the projected form's by a median of 21%, and had the other sign for 6. In the projected form, second variation came within 10% of self-consistent runs for 56 of the 58 of those that had both."}, "notes": ["The anisotropy is for 0 K, and includes the dipolar energy. We haven't tested the orbital moments against measurements.", "The remaining notes are on the crystal's structure and ground state.", "r²SCAN can give a metal moments that are too large, or that the real one lacks, and can choose the wrong order."], "caution": "The crystal's structure or ground state is in some doubt; see the notes after the results.", "values": {"anisotropy_constant_MJ_per_m3": 0.44, "anisotropy_energy_meV_per_magnetic_atom": 0.17, "easy_axis": "c", "direction_is_clear_of_the_k_point_error": true, "orbital_moments_μB": {"spins along c": {"Ti": -0.009, "V": -0.017}, "spins along a": {"Ti": -0.004, "V": -0.016}}}, "structure": {"cell": {"a": 3.32, "c": 5.625}, "sites": [["Ti", "2g", 0, 0, 0.2494], ["V", "1c", 0.5, 0.5, 0], ["Ge", "1d", 0.5, 0.5, 0.5]], "relaxed_in": "r²SCAN", "starting_structure": "a calculated one from the Alexandria database"}, "ground_state": {"method": "r²SCAN", "program": "dft", "energy_above_hull_meV_per_atom": 117, "magnetic_order": "antiferromagnetic"}, "notes_on_the_results": {"notes": ["In the calculated order, spins are parallel out to 4.69 Å, and opposed in all of the V–V pairs at 5.62 Å and in all at 6.53 Å. The real crystal's pattern can be another.", "Spin–orbit coupling is added to the collinear state by second variation. In r²SCAN the spin moments within atomic spheres are Ti ±0.36, V ±1.51 μB. The magnetic atoms are taken to be those of V.", "The easy axis is c. Spins at right angles to it, along a, cost 0.172 meV per magnetic atom more, so K = 0.44 MJ/m³, to within about 0.12 from the k-points and how they are summed.", "In meV per magnetic atom, the energy along a less that along c is made of +0.095 from spin–orbit coupling in second variation with smearing, +0.090 from removing the smearing and −0.013 from the dipolar fields between the atoms (without a sample's shape). Half the change in each element's spin–orbit energy is Ti +0.045, V +0.005, Ge +0.045. That splits what two elements cause together equally between them, and would add up to the first part if second order were exact. The shares leave out what removing the smearing adds, so they are at best a rough guide to which element causes the anisotropy.", "Orbital moments are means over a site's atoms, projected on orthogonalised (Löwdin) atomic orbitals, in second variation, and positive where parallel to the atom's spin.", "The dipolar part is summed over the spin density of the run without spin–orbit coupling. It leaves out each atom's field on itself, taking an atom to be all the points that lie nearest to it. With touching spheres as the atoms, it would be −0.012 meV per magnetic atom, in place of −0.013.", "In its projected form, r²SCAN sees the spin density only along the direction that is being tested, so a tilt of the spins away from that direction has no exchange field.", "The finest k-mesh has 7,776 points. The directions' energies are summed on it by tetrahedra, which have no smearing but converge more slowly with the k-mesh. The density, the spin and orbital moments and the elements' shares have a Gaussian smearing of 0.1 eV. The PAW data and the cutoff, of 429 eV, are the defaults of the DFT code.", "The remaining notes are on the crystal's structure and ground state.", "Against the structure on which the magnetic orders were first compared, the lowest one's relaxation strains the crystal by up to 1.6%."]}, "run_times": {"this_property": ["r²SCAN single point (8 atoms, 288 k-points, spin-polarised): 20 s on 4 vCPUs (Intel Xeon).", "NumPy and SciPy, dipolar sum over the spin density: 4 s on 4 vCPUs (Intel Xeon).", "r²SCAN single point with force-theorem magnetic anisotropy, continued from the converged state, 2 runs (8 atoms, 288 k-points, spin-polarised): 4.0 min (2,304-point k-mesh for the non-self-consistent bands) and 6.6 min (7,776-point k-mesh for the non-self-consistent bands) on 4 vCPUs (Intel Xeon).", "Together these used 44 vCPU-minutes."]}}